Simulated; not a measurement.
{"formula": "RbTl2LaCl6", "space_group": "R3", "property": "spin–orbit splittings at the band edges", "method": {"name": "r²SCAN with spin–orbit coupling", "program": "dft", "known_error": "In our tests on 11 semiconductors with no atom heavier than tellurium, r²SCAN's split-off energies were typically 5% under the measured ones (in Carrier and Wei, arXiv:cond-mat/0403409), while its gaps are usually too narrow, and its spin splittings have had only one test against measurement (Sakano et al., arXiv:1205.3005)."}, "notes": ["The bands, and so the gap, were made self-consistent with spin–orbit coupling, with no atom moved.", "The ground state's gap with the coupling is from another run, whose band edges were sought in another way.", "Coordinates of k are in the reciprocal axes of the conventional cell.", "The remaining notes are on the crystal's structure and ground state.", "Without spin–orbit coupling, the gap in r²SCAN+rVV10 of a halide of Tl or Pb is typically about 10% too narrow.", "With spin–orbit coupling a gap in r²SCAN+rVV10 is usually too narrow, so it needn't be nearer the real one than the gap without."], "caution": "The crystal's structure or ground state is in some doubt; see the notes after the results.", "values": {"r²SCAN_gap_without_the_coupling_eV": 4.48, "r²SCAN_gap_with_the_coupling_eV": 4.28, "valence_top_at": "Γ", "conduction_bottom_at": "near k = (0.46, −0.29, 1.19)", "valence_spin_splitting_meV": 0, "valence_spin_splitting_coefficient_α_eV_Å": "under 0.05", "conduction_spin_splitting_meV": 120, "conduction_spin_splitting_coefficient_α_eV_Å": 0.53}, "structure": {"cell": {"a": 8.025, "c": 18.564}, "sites": [["Rb", "3a", 0, 0, 0], ["Tl", "3a", 0, 0, 0.2264], ["Tl", "3a", 0, 0, 0.7417], ["La", "3a", 0, 0, 0.5168], ["Cl", "9b", -0.0044, 0.2622, 0.6157], ["Cl", "9b", 0.0602, 0.7231, 0.1127]], "relaxed_in": "r²SCAN+rVV10", "starting_structure": "a calculated one from the Alexandria database"}, "ground_state": {"method": "r²SCAN+rVV10", "program": "dft", "energy_above_hull_meV_per_atom": 83, "magnetic_order": "none"}, "notes_on_the_results": {"notes": ["Without the coupling, neither edge is a threefold level that lies clear of the other bands, so no split-off energy is given.", "Spins at the valence edge: the band's two branches lie within 1 meV of each other. Near Γ they have no splitting that is linear in k, or one with a coefficient under 0.05 eV Å. The fit gives about 0.043, which is too small to be resolved here.", "Spins at the conduction edge: the band's two branches lie 125 meV apart. The edge lies 0.184 Å⁻¹ from the zone-boundary point k = (0, 0.5, 1), where time reversal makes them meet, and 55 meV lower than the band there. Near that point they part by 2αk, with a linear coefficient α of 0.53 eV Å roughly along [3 2 0], 0.25 roughly along [3 −3 2], and 0.07 at right angles to both. The spins mix Rashba's pattern with Dresselhaus's. Their component along any one axis makes up at most 82% of their squared length, with each direction of k weighted by its splitting squared. The points that are equivalent to it, or nearly, have other axes, and over them all the share is 40%. Rashba's pattern makes up 26% of the spins' squared length, with the same weights.", "The remaining notes are on the crystal's structure and ground state.", "The crystal's relaxation moved far from the starting structure."]}, "run_times": {"this_property": ["r²SCAN single point, 2 runs (10 atoms): 4 s (3×3×3 k-mesh) and 8 s (5×5×5 k-mesh) on 4 vCPUs (AMD EPYC).", "r²SCAN single point with band energies, 2 runs (10 atoms, 3×3×3 k-mesh): 7 s (bands at 18 k-points) and 11 s (bands at 47 k-points) on 4 vCPUs (AMD EPYC).", "r²SCAN+SOC single point with band energies (10 atoms, 3×3×3 k-mesh, with a search for the band edges over many further k-points): 42 s on 16 vCPUs (Intel Xeon).", "Together these used 13 vCPU-minutes."]}}